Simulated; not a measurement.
{"formula": "Ba2CaB6O12", "space_group": "R-3c", "property": "Bader charges", "method": {"name": "r²SCAN, with Bader's analysis of the density", "program": "our DFT code", "known_error": "In our tests on over 100 crystals, our DFT code's and VASP's mean charges of an element differed by 0.01 e in the median, and by about 0.3 e at most, in perchlorates, where our DFT code's match a calculation with all the electrons."}, "notes": ["Sites are numbered by element in the order of the structure's list, and are given only where an element's atoms differ by 0.05 e or more.", "A Bader charge is not an oxidation state: in a salt it's usually smaller, and in an alloy it also counts how the atoms share the space.", "Our own script averages the atoms' charges, and gives any maximum of the density on a bond between two like atoms of a non-metal or metalloid to those atoms.", "The remaining notes are on the crystal's structure and ground state.", "The gap in r²SCAN is typically 20 to 30% too narrow, by our tests."], "structure": {"cell": {"a": 7.153, "c": 35.59}, "sites": [["Ba", "12c", 0, 0, 0.1462], ["Ca", "6a", 0, 0, 0.25], ["B", "36f", 0.0457, 0.2184, 0.4582], ["O", "36f", 0.0024, 0.2507, 0.7937], ["O", "36f", 0.0437, 0.2107, 0.5428]], "relaxed_in": "r²SCAN", "starting_structure": "a calculated one from the Materials Cloud three-dimensional crystals database, as copied in the data set Massive Atomic Diversity"}, "values": {"mean_charges_e": {"Ba": 1.68, "Ca": 1.65, "B": 2.41, "O": -1.62}, "charges_of_unlike_sites_e": {"O1": -1.59, "O2": -1.65}, "mean_basin_volumes_Å3": {"Ba": 24.5, "Ca": 12.3, "B": 1.6, "O": 16.0}}, "ground_state": {"method": "r²SCAN", "program": "our DFT code", "energy_above_hull_meV_per_atom": 0, "magnetic_order": "none"}, "run_times": {"this_property": ["Our DFT code, r²SCAN single point with Bader charges (42 atoms, 108 k-points): 19 s on 16 vCPUs (AMD EPYC)."]}}